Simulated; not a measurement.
{"series": "Permittivity and gap: perovskite AZrO₃, stress-free", "what_changes": "A", "about": "These values are gathered from the members' own records, and the series may have further members that aren't given here. A pair of members is compared in the methods that have both. The methods disagree on it if two put it in opposite orders, each by more than any stated margin, and it's otherwise too close to tell if one is within that margin. Signs are counted likewise. A percentage is null where the mean size is within the margin. Agreement between methods doesn't show that they're right.", "quantities": [{"quantity": "1000 over the mean static permittivity"}, {"quantity": "the permittivity between fields of ±1 MV/cm along the most polarisable axis", "methods_and_checks": ["DFT in VASP at 0 K, in small ordered cells, from structures that the learned potential PET-MAD proposed. Each functional has its own relaxations. For such cells it has no check against measurements."], "agreement": {"margin": 2.1, "all methods": {"on_each_pair's_order": {"agree": 5, "disagree": 4, "too_close_to_tell": 1}}}}, {"quantity": "the gap, in eV", "methods_and_checks": ["DFT in VASP at 0 K, in small ordered cells, from structures that the learned potential PET-MAD proposed. Each functional has its own relaxations, but for the hybrids and any G₀W₀, which are on the r²SCAN+rVV10 structures. Of the checks against measurements that bear on such cells, HSE06 passed 1 and missed none, as the members' records say."], "agreement": {"margin": 0.02, "all methods": {"on_each_pair's_order": {"agree": 9, "disagree": 1}}}}]}